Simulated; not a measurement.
{"formula": "BaTiSi3O9", "space_group": "P-6c2", "property": "band gap under pressure", "method": {"name": "r²SCAN, from cells of slightly less and more volume with the shape and atoms relaxed, at 0 K", "program": "dft", "known_error": "In our tests of r²SCAN on nine mostly stiff crystals without moments, the gap's dE/d ln V was on average 1.0 eV from the measured one and its dE/dP 7 meV per GPa, though a soft crystal's error per GPa can be many times that."}, "notes": ["The remaining notes are on the crystal's structure and ground state.", "In a wide-gap oxide of Ti, V, Nb, Ta, Mo or W, the gap in r²SCAN is typically 0 to 15% below the measured edge of absorption, by our tests."], "values": {"gap_slope_with_pressure_meV_per_GPa": 37.4, "gap_slope_with_log_volume_eV": -4.49, "least_direct_gap_slope_with_log_volume_eV": -5.02, "hydrostatic_bulk_modulus_GPa": 120}, "structure": {"cell": {"a": 6.653, "c": 9.797}, "sites": [["Ba", "2a", 0, 0, 0], ["Ti", "2c", "1/3", "2/3", 0], ["Si", "6k", 0.448, 0.0443, 0.25], ["O", "6k", 0.4123, 0.2722, 0.25], ["O", "12l", 0.0969, 0.4211, 0.1131]], "relaxed_in": "r²SCAN", "starting_structure": "a measured one from the Crystallography Open Database"}, "measured": ["The measured bulk modulus is 117.9 GPa, at 294 K, by x-ray diffraction under pressure, on a single crystal (Hejny et al., American Mineralogist, 2012).", "A bulk modulus that is fitted to volumes under pressure depends on how fast the fit lets it rise with pressure, and can be off by several per cent. At room temperature it also tends to lie below its value at 0 K."], "ground_state": {"method": "r²SCAN", "program": "dft", "energy_above_hull_meV_per_atom": 0, "band_gap_eV": 3.69, "magnetic_order": "none"}, "notes_on_the_results": {"notes": ["With 2% less and more volume (steps of 0.02 in ln V), and the shape and atoms relaxed, the pressure changes by +2.51 and −2.29 GPa, which is a bulk modulus of 120 GPa. Each 1% of volume changes a by 0.37% and c by 0.26%.", "The r²SCAN gap changes by +90 meV when squeezed and by −90 meV when stretched, so dE/d ln V is −4.49 eV and dE/dP is 37.4 meV per GPa.", "The least direct gap changes by +100 meV when squeezed and by −101 meV when stretched, so its dE/d ln V is −5.02 eV and its dE/dP is 41.9 meV per GPa."]}, "run_times": {"this_property": ["r²SCAN relaxation in a fixed cell, 5 runs (28 atoms, 144 k-points): from 19 s (2 steps) to 34 s (5 steps) on 16 vCPUs (AMD EPYC), summing to 2.2 min.", "r²SCAN single point with band energies, 3 runs (28 atoms, 48 k-points, bands at 34 k-points): 14 to 19 s each on 16 vCPUs (AMD EPYC), summing to 49 s.", "Together these used 48 vCPU-minutes."]}}